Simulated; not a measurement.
{"formula": "RbCaInCl6", "space_group": "P-31c", "property": "effective masses", "method": {"name": "r²SCAN+rVV10 without spin–orbit coupling or phonons, as the bare bands' conductivity masses, averaged over each edge's carriers at 300 K", "program": "The DFT code and BoltzTraP2 26.3.1", "known_error": "We have no test on bands as narrow as its holes', whose masses depend strongly on the functional, and whose real carriers often hop as small polarons, while in our tests the electrons' masses of 12 semiconductors were 8% off HSE06's."}, "notes": ["A carrier's mass is the harmonic mean over directions.", "The distance to the next band is the least at one k-point, among the states within 0.1 eV of the edge.", "The remaining notes are on the crystal's structure and ground state.", "The gap of a halide in r²SCAN+rVV10 is typically 25 to 35% too narrow, by our tests."], "values": {"electron_mass_mₑ": 1.1, "electron_masses_by_direction_mₑ": {"in the ab plane": 0.96, "along c": 1.5}, "electron_density_of_states_mass_mₑ": 1.0, "effective_density_of_conduction_states_at_300_K_per_cm3": 2.5e+19, "conduction_bottom_at": "Γ", "distance_to_the_next_conduction_band_eV": 0.06, "hole_mass_mₑ": 22, "hole_masses_by_direction_mₑ": {"in the ab plane": 25, "along c": 18}, "hole_density_of_states_mass_mₑ": 26, "effective_density_of_valence_states_at_300_K_per_cm3": 3.3e+21, "valence_top_at": "M", "distance_to_the_next_valence_band_eV": 0.0}, "structure": {"cell": {"a": 6.881, "c": 13.81}, "sites": [["Rb", "2b", 0, 0, 0], ["Ca", "2c", "1/3", "2/3", 0.25], ["In", "2d", "2/3", "1/3", 0.25], ["Cl", "12i", 0.0216, 0.3825, 0.643]], "relaxed_in": "r²SCAN+rVV10", "starting_structure": "a calculated one from the Alexandria database"}, "ground_state": {"method": "r²SCAN+rVV10", "program": "dft", "energy_above_hull_meV_per_atom": 23, "magnetic_order": "none"}, "notes_on_the_results": {"notes": ["The valence band comes within 0.02 eV of its top at Γ too.", "The interpolation failed our checks on a uniform k-mesh of 108 points, so these masses are from one of 324, with any finer points near the band edges."]}, "run_times": {"this_property": ["r²SCAN+rVV10 single point with band energies, 11 runs (18 atoms, 32 k-points): from 9 s (bands at 10 k-points) to 54 s (bands at 320 k-points) on 16 vCPUs (Intel Xeon), summing to 6.0 min.", "r²SCAN+rVV10 single point with band energies, 3 runs (18 atoms, 32 k-points): from 19 s (bands at 1 k-point) to 23 s (bands at 3 k-points) on 4 vCPUs (Intel Xeon), summing to 62 s.", "BoltzTraP2, band interpolation and Boltzmann transport, 2 runs (18 atoms, 18 bands): 10 s (146 irreducible k-points) and 54 s (714 irreducible k-points) on 4 vCPUs (AMD EPYC).", "Together these used 1.7 vCPU-hours."]}}